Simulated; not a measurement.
{"material": "amorphous SiO₂/largely crystalline HfO₂ with an oxide layer of 75% Sn and 25% W", "family": "dipole layers between amorphous silica and largely crystalline hafnia", "design": {"dopant": "Sn", "codopant": "W", "share": 25}, "added_cations_1e14_per_cm2": {"Sn": 5.44, "W": 1.81}, "method": "Learned potentials made this structure. NEP89 quenched the two films, and PET-MAD relaxed them, and then, with every mass set to 25 u, melted the middle of the stack at 5000 K, held it at 3200 K for 4.5 ps, cooled it to 1400 K in 9 ps and then to 100 K, and relaxed it. r²SCAN at 500 eV (PAW, Γ point, dipole correction) then relaxed it for up to 12 steps, towards 0.12 eV/Å. Atoms tagged 0 stayed where the potentials put them, and those tagged 2 moved as one body. The undoped stacks' and crystalline oxides' values were calculated beforehand in the DFT code, with the same PAW files. A threshold shift is the vacuum step of a blank, which is the same stack with a layer of HfO₂, less this stack's.", "check_against_measurements": "This method missed its check: for six elements, differences between mean shifts were 0.32 V off, where 0.25 was allowed and predicting no change gives 0.44. That supports a large change's direction, and not its size. The other quantities are unchecked. No measured shift was compared for Sn. No measured shift was compared for W.", "limits": "There is no silicon channel, gate metal or fixed charge, and the layer was put at the interface by hand. The potentials have no explicit long-range electrostatics. PET-MAD's energies favour large dipoles more than r²SCAN's do, so it probably exaggerates differences between layers. The slab's free faces can set its gap. The melt's height is fixed by an assumed volume for each oxide, which the added thickness mostly repeats.", "note": "This is one small glass. Its step scatters from glass to glass by 0.6 to 1.2 V, depending on the layer, so only the mean of many is a prediction. A state's shares are as the DFT code divides it among the atoms, and another division would give other shares.", "zero_of_the_shifts": "The blank only adds HfO₂ to HfO₂, which should shift nothing, yet its vacuum step lies 0.26 ± 0.05 V from that of the stack with no layer, for an unknown cause. So the zero of these shifts is unsure by about that much, and those from the blank were mostly more negative than the measured ones. This layer's mean shift is negative from the blank and positive from the stack with no layer, so the calculation doesn't show which way it moves a threshold.", "threshold_shift_of_all_cells_V": {"mean": -0.111, "standard_error": 0.076, "cells": 116, "mean_from_the_stack_with_no_layer": 0.153}, "r2SCAN": {"vacuum_step_hafnia_less_silica_eV": -0.938, "slab_gap_eV": 1.941, "highest_filled_state_shares": {"Si": 0.0, "O": 0.95, "Hf": 0.05, "Sn": 0.0, "W": 0.0}, "lowest_empty_state_shares": {"Si": 0.03, "O": 0.54, "Hf": 0.0, "Sn": 0.39, "W": 0.04}, "threshold_shift_V": -0.756, "largest_force_left_eV_per_angstrom": 0.066, "dopants": {"Sn": {"effective_coordination_number": 5.15, "oxygen_bond_angstrom": 2.044, "share_of_its_oxygens_on_Si": 0.42, "share_of_its_oxygens_on_Hf": 0.42}, "W": {"effective_coordination_number": 3.72, "oxygen_bond_angstrom": 1.774, "share_of_its_oxygens_on_Si": 0.25, "share_of_its_oxygens_on_Hf": 0.12}}, "Si_O_Si_bridges": 39, "oxygens_on_one_Si": 18, "O_O_bonds": 0}, "structure_from_the_learned_potentials": {"cell_angstrom": [10.5, 10.5, 30.0], "elements": "Si O O O O O Si O O O O O Si Si O Si O O O Si O O O Si O Si Si Si O O Si Si O Si Si Si O O O Si Si O Si O O Si O O O O O Si O Si O O O O Si O Si O Si O O O O O O O O O O O O O O O Hf Hf O O O O O Hf Hf Hf Hf O O O O O O O Hf O Hf Hf O Hf O Hf Hf O O O O O Hf O O O O O O Hf O O O Hf O O Hf Hf O Hf O O Hf O Hf Hf O Hf O O O O O O Hf Hf O O O Sn O O O O O O Sn O O O Sn Sn O O O Sn O W O Sn O W", "tags": "11011111001111111000010010000111011000100000100000101010101000101110011111122212122121211121221121222221222111211212211212111112221221221112221111111111111111111111111111", "positions_angstrom": [[9.787, 3.35, 11.398], [10.499, 2.294, 15.405], [5.498, 1.942, 7.918], [5.181, 7.673, 11.909], [7.836, 0.907, 13.88], [3.608, 7.965, 9.867], [2.557, 6.773, 9.553], [1.417, 0.678, 13.447], [8.62, 5.064, 6.818], [3.021, 6.167, 8.124], [2.216, 3.2, 12.43], [8.275, 3.945, 11.206], [4.955, 8.488, 10.533], [8.908, 8.765, 15.759], [6.095, 5.283, 11.188], [8.48, 3.966, 17.6], [8.087, 6.679, 11.959], [2.45, 4.68, 5.915], [6.457, 4.384, 8.147], [3.416, 8.642, 6.379], [3.221, 0.674, 7.558], [8.142, 5.874, 9.423], [1.993, 8.897, 7.175], [6.089, 3.212, 7.095], [3.05, 2.292, 14.8], [8.752, 9.887, 7.44], [2.376, 6.126, 6.609], [6.188, 8.374, 7.93], [5.011, 3.895, 6.092], [3.684, 1.624, 10.007], [5.39, 6.15, 12.327], [3.588, 0.45, 11.11], [9.232, 0.253, 6.14], [7.726, 5.442, 10.914], [6.065, 5.772, 17.82], [0.744, 7.982, 7.701], [3.233, 3.182, 7.91], [9.786, 8.64, 7.612], [1.106, 7.515, 9.248], [7.53, 5.58, 7.934], [8.826, 3.444, 6.719], [0.48, 1.343, 7.758], [0.002, 1.269, 6.198], [3.533, 9.895, 5.348], [2.683, 5.652, 10.683], [3.462, 3.5, 6.311], [7.404, 2.807, 6.248], [4.726, 8.61, 7.312], [8.807, 0.345, 8.759], [3.287, 2.171, 5.404], [9.049, 5.804, 14.164], [3.953, 1.818, 8.459], [9.893, 9.692, 12.705], [2.821, 0.724, 5.951], [4.091, 5.569, 13.147], [9.991, 2.781, 5.791], [4.887, 10.036, 10.893], [9.069, 2.975, 8.261], [7.983, 6.809, 13.59], [6.768, 6.92, 7.512], [9.789, 1.638, 8.818], [0.836, 6.633, 6.771], [2.592, 1.917, 13.322], [7.237, 9.408, 7.266], [5.543, 2.621, 13.641], [10.141, 2.121, 10.359], [0.148, 4.698, 11.493], [3.229, 7.18, 5.698], [1.272, 0.677, 5.437], [8.127, 8.213, 14.386], [6.13, 1.52, 16.327], [6.208, 8.364, 9.537], [3.6, 5.433, 20.96], [9.297, 7.117, 18.743], [8.966, 1.823, 21.018], [10.074, 5.332, 24.602], [2.017, 5.338, 24.642], [7.585, 3.59, 22.834], [2.279, 1.719, 19.34], [0.869, 0.082, 24.222], [8.667, 4.1, 19.145], [10.111, 3.582, 22.645], [2.018, 8.831, 24.642], [6.266, 8.686, 20.676], [4.818, 5.344, 24.583], [10.155, 0.164, 20.502], [3.449, 8.837, 23.107], [2.696, 5.541, 19.049], [4.907, 3.701, 20.437], [3.717, 8.937, 21.03], [4.82, 1.843, 24.585], [1.085, 1.606, 20.904], [10.111, 7.084, 22.646], [4.86, 7.089, 22.625], [3.104, 3.517, 19.246], [8.813, 0.236, 18.738], [8.702, 5.34, 23.13], [4.812, 5.073, 18.549], [8.701, 1.84, 23.129], [0.869, 7.084, 24.224], [7.587, 7.092, 22.834], [6.11, 0.092, 24.217], [4.818, 8.841, 24.581], [7.709, 8.676, 19.071], [0.87, 3.583, 24.224], [2.331, 0.084, 22.824], [4.858, 3.587, 22.629], [9.62, 10.292, 15.672], [7.914, 8.78, 17.002], [6.593, 6.941, 18.803], [6.111, 3.591, 24.217], [3.505, 0.026, 19.042], [0.21, 2.568, 18.81], [7.258, 5.342, 24.646], [6.202, 10.115, 18.747], [2.333, 3.587, 22.827], [10.074, 8.84, 24.601], [10.396, 1.246, 17.368], [1.707, 5.067, 17.239], [2.02, 1.833, 24.641], [9.773, 2.699, 12.936], [6.111, 7.091, 24.214], [1.17, 4.704, 14.48], [9.134, 5.418, 21.133], [5.233, 6.921, 20.556], [0.066, 6.461, 17.315], [0.912, 10.462, 18.707], [3.45, 1.836, 23.11], [7.261, 1.843, 24.652], [7.583, 0.093, 22.835], [10.024, 3.579, 20.512], [7.258, 8.843, 24.647], [3.449, 5.339, 23.109], [4.998, 10.431, 20.483], [2.33, 7.087, 22.822], [8.701, 8.842, 23.128], [8.918, 8.835, 20.795], [1.372, 7.279, 18.6], [6.312, 6.299, 13.757], [4.858, 0.09, 22.628], [10.078, 1.834, 24.598], [10.109, 0.08, 22.642], [10.308, 6.976, 20.531], [7.03, 1.28, 18.164], [3.899, 4.606, 15.766], [8.544, 2.374, 17.194], [3.737, 1.048, 12.581], [2.396, 8.874, 19.406], [7.79, 3.559, 14.843], [1.907, 1.881, 17.195], [10.196, 7.778, 15.975], [0.917, 5.24, 20.084], [5.689, 6.546, 16.404], [6.153, 5.185, 20.832], [9.748, 4.046, 14.595], [1.568, 7.28, 12.697], [3.767, 7.347, 19.085], [3.89, 1.752, 20.954], [9.913, 0.816, 13.885], [1.839, 5.203, 12.42], [2.215, 10.083, 10.965], [6.064, 2.224, 19.546], [9.58, 4.733, 16.652], [1.227, 9.158, 12.38], [3.329, 7.266, 15.211], [6.764, 2.101, 14.703], [0.919, 8.8, 20.738], [2.094, 3.491, 15.998], [7.024, 4.589, 17.282], [4.524, 6.076, 15.055]]}, "structure_after_r2SCAN": {"cell_angstrom": [10.5, 10.5, 30.0], "elements": "Si O O O O O Si O O O O O Si Si O Si O O O Si O O O Si O Si Si Si O O Si Si O Si Si Si O O O Si Si O Si O O Si O O O O O Si O Si O O O O Si O Si O Si O O O O O O O O O O O O O O O Hf Hf O O O O O Hf Hf Hf Hf O O O O O O O Hf O Hf Hf O Hf O Hf Hf O O O O O Hf O O O O O O Hf O O O Hf O O Hf Hf O Hf O O Hf O Hf Hf O Hf O O O O O O Hf Hf O O O Sn O O O O O O Sn O O O Sn Sn O O O Sn O W O Sn O W", "tags": "11011111001111111000010010000111011000100000100000101010101000101110011111122212122121211121221121222221222111211212211212111112221221221112221111111111111111111111111111", "positions_angstrom": [[9.774, 3.292, 11.42], [10.547, 2.187, 15.398], [5.498, 1.942, 7.918], [5.208, 7.647, 11.921], [7.862, 0.765, 13.947], [3.608, 7.897, 9.904], [2.534, 6.738, 9.561], [1.415, 0.596, 13.422], [8.62, 5.064, 6.818], [3.021, 6.167, 8.124], [2.225, 3.133, 12.429], [8.271, 3.889, 11.186], [4.961, 8.443, 10.538], [8.977, 8.626, 15.765], [6.099, 5.256, 11.193], [8.519, 3.772, 17.593], [8.127, 6.598, 11.974], [2.45, 4.68, 5.915], [6.457, 4.384, 8.147], [3.416, 8.642, 6.379], [3.221, 0.674, 7.558], [8.145, 5.85, 9.426], [1.993, 8.897, 7.175], [6.089, 3.212, 7.095], [3.052, 2.165, 14.783], [8.752, 9.887, 7.44], [2.376, 6.126, 6.609], [6.188, 8.374, 7.93], [5.011, 3.895, 6.092], [3.678, 1.604, 10.002], [5.402, 6.12, 12.341], [3.57, 0.407, 11.076], [9.232, 0.253, 6.14], [7.731, 5.393, 10.913], [6.098, 5.58, 17.816], [0.744, 7.982, 7.701], [3.233, 3.182, 7.91], [9.786, 8.64, 7.612], [1.101, 7.509, 9.248], [7.53, 5.58, 7.934], [8.826, 3.444, 6.719], [0.48, 1.343, 7.758], [0.002, 1.269, 6.198], [3.533, 9.895, 5.348], [2.615, 5.6, 10.677], [3.462, 3.5, 6.311], [7.404, 2.807, 6.248], [4.726, 8.61, 7.312], [8.807, 0.345, 8.759], [3.287, 2.171, 5.404], [9.021, 5.683, 14.204], [3.953, 1.818, 8.459], [9.886, 9.645, 12.653], [2.821, 0.724, 5.951], [4.09, 5.533, 13.139], [9.991, 2.781, 5.791], [4.866, 9.996, 10.856], [9.069, 2.975, 8.261], [8.002, 6.718, 13.602], [6.768, 6.92, 7.512], [9.789, 1.638, 8.818], [0.836, 6.633, 6.771], [2.592, 1.833, 13.301], [7.237, 9.408, 7.266], [5.533, 2.428, 13.737], [10.155, 2.1, 10.353], [0.125, 4.642, 11.572], [3.229, 7.18, 5.698], [1.272, 0.677, 5.437], [8.186, 8.124, 14.384], [6.168, 1.363, 16.4], [6.21, 8.339, 9.535], [3.654, 5.221, 20.954], [9.35, 6.913, 18.73], [9.018, 1.604, 21.014], [10.13, 5.112, 24.609], [2.073, 5.118, 24.649], [7.641, 3.369, 22.841], [2.348, 1.506, 19.344], [0.925, -0.138, 24.229], [8.683, 3.848, 19.146], [10.167, 3.361, 22.652], [2.074, 8.611, 24.649], [6.32, 8.487, 20.674], [4.874, 5.124, 24.59], [10.22, -0.051, 20.519], [3.505, 8.616, 23.114], [2.748, 5.326, 19.053], [4.951, 3.489, 20.461], [3.774, 8.727, 21.031], [4.876, 1.623, 24.592], [1.14, 1.389, 20.895], [10.167, 6.863, 22.653], [4.916, 6.868, 22.632], [3.151, 3.311, 19.254], [8.888, 0.056, 18.749], [8.758, 5.119, 23.137], [4.849, 4.854, 18.519], [8.757, 1.619, 23.136], [0.925, 6.864, 24.231], [7.643, 6.871, 22.841], [6.166, -0.128, 24.224], [4.875, 8.621, 24.588], [7.757, 8.466, 19.076], [0.926, 3.363, 24.231], [2.387, -0.136, 22.831], [4.915, 3.367, 22.636], [9.708, 10.139, 15.66], [7.983, 8.635, 17.005], [6.638, 6.742, 18.796], [6.167, 3.37, 24.224], [3.562, -0.196, 19.044], [0.272, 2.384, 18.809], [7.315, 5.121, 24.653], [6.272, 9.93, 18.754], [2.389, 3.367, 22.834], [10.13, 8.62, 24.608], [10.455, 1.062, 17.385], [1.748, 4.867, 17.235], [2.077, 1.613, 24.648], [9.746, 2.599, 12.934], [6.167, 6.871, 24.221], [1.179, 4.604, 14.476], [9.18, 5.203, 21.125], [5.286, 6.715, 20.579], [0.117, 6.299, 17.31], [0.971, 10.272, 18.718], [3.506, 1.616, 23.117], [7.318, 1.623, 24.659], [7.639, -0.127, 22.842], [10.056, 3.367, 20.513], [7.315, 8.622, 24.654], [3.505, 5.118, 23.116], [5.059, 10.23, 20.491], [2.386, 6.866, 22.829], [8.757, 8.622, 23.135], [8.974, 8.615, 20.787], [1.45, 7.086, 18.56], [6.327, 6.245, 13.76], [4.914, -0.131, 22.635], [10.135, 1.613, 24.605], [10.165, -0.14, 22.65], [10.339, 6.76, 20.55], [7.112, 1.098, 18.227], [3.938, 4.425, 15.722], [8.595, 2.183, 17.164], [3.73, 0.967, 12.558], [2.462, 8.654, 19.41], [7.801, 3.426, 14.859], [1.959, 1.685, 17.182], [10.248, 7.62, 15.972], [0.951, 5.049, 20.06], [5.716, 6.368, 16.405], [6.198, 4.976, 20.815], [9.758, 3.936, 14.602], [1.579, 7.241, 12.712], [3.828, 7.128, 19.094], [3.926, 1.53, 20.954], [9.925, 0.72, 13.899], [1.841, 5.138, 12.446], [2.194, 10.043, 10.927], [6.116, 1.997, 19.606], [9.622, 4.56, 16.665], [1.218, 9.102, 12.342], [3.298, 7.068, 15.328], [6.787, 1.954, 14.779], [0.985, 8.572, 20.735], [2.086, 3.315, 16.002], [7.074, 4.416, 17.267], [4.529, 5.931, 15.076]]}, "run_times": ["melt and quench of 2 cells with the learned potential PET-MAD, 64 runs (170 atoms): 2,104 to 5,144 s each on 4 vCPUs (AMD EPYC, Intel Xeon).", "r²SCAN relaxation, 128 runs (170 atoms): 124 to 938 s each on 16 vCPUs (AMD EPYC, Intel Xeon).", "HSE06 single point, 3 runs (170 atoms): 432 to 1,078 s each on 16 vCPUs (AMD EPYC, Intel Xeon)."]}